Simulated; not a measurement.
{"formula": "Y2PdCuAl4", "space_group": "Amm2", "property": "orbital make-up of the electronic states", "method": {"name": "r²SCAN, with Löwdin's projections of the states", "program": "our DFT code", "known_error": "In our tests on 61 crystals, our DFT code and VASP agreed within 0.05 eV on a centre and 1 point on a share nine times in ten, but another choice of orbitals often changes a share by 10 to 60% of itself, and typically moves a centre by 0.1 eV, or by 0.3 for an early metal's d and 0.7 for a metal's p."}, "notes": ["Our DFT code projects the states on free atoms' orbitals, made orthogonal by Löwdin's method, and our own script averages over energy, so counts and shares are approximate.", "A shell's centre is the mean energy of the middle 80% of its filled states, over all its element's atoms, and its marks are the means around their 10% and 90% points. Its count includes its share of the bonds, so a formally empty shell has one too.", "Energies are from the Fermi level, and states are counted down to −12 eV, or −17 for Y 4d and Al 3p. A shell may have gaps between its marks, so its centre is a mean and needn't be a level. Weight in a distant band can pull a mark far out, and the centre too.", "Densities of states are of both spins, and are converged to about 5%, except beside narrow peaks and in dips. Those at the Fermi level are averaged over about 0.1 eV, so beside a steep edge they take in its tail.", "The rest of the states lies in shells that aren't named, such as most elements' outer s, or in no orbital, as between the atoms. Most metals' empty p shells aren't projected on, so their neighbours' counts and shares take in part of that weight.", "The d shell of Y is wide enough to take in part of the neighbours' states, so its weight in the filled states and at the Fermi level can be too high."], "values": {"filled_shells": {"Y 4d": {"electrons_per_atom": 2.2, "centre_eV": -2.34, "lower_mark_eV": -6.0, "upper_mark_eV": -0.4}, "Pd 4d": {"electrons_per_atom": 9.2, "centre_eV": -4.15, "lower_mark_eV": -5.3, "upper_mark_eV": -2.8}, "Cu 3d": {"electrons_per_atom": 9.7, "centre_eV": -3.81, "lower_mark_eV": -4.5, "upper_mark_eV": -3.0}, "Al 3p": {"electrons_per_atom": 2.3, "centre_eV": -2.92, "lower_mark_eV": -6.5, "upper_mark_eV": -0.7}}, "states_at_the_fermi_level_per_eV_per_atom": 0.26, "mean_states_per_eV_per_atom_in_ranges_from_the_fermi_level": {"−1.5 to 0 eV": 0.48, "−0.3 to 0 eV": 0.29, "0 to 0.3 eV": 0.25, "0 to 1.5 eV": 0.46}, "shares_at_the_fermi_level_percent": {"Y 4d": 48, "Al 3p": 35, "Pd 4d": 4, "Cu 3d": 3, "the rest": 10}, "states_at_the_fermi_level_per_eV_per_atom_of_its_element": {"Y 4d": 0.49, "Pd 4d": 0.088, "Cu 3d": 0.06, "Al 3p": 0.18}}, "structure": {"cell": {"a": 6.823, "b": 4.244, "c": 10.228}, "sites": [["Y", "2a", 0, 0, 0], ["Y", "2b", 0.5, 0, 0.14], ["Pd", "2a", 0, 0, 0.2807], ["Cu", "2b", 0.5, 0, 0.8591], ["Al", "4c", 0.1991, 0, 0.7155], ["Al", "4c", 0.3065, 0, 0.4258]], "relaxed_in": "r²SCAN", "starting_structure": "a calculated one from the Open Quantum Materials Database"}, "ground_state": {"method": "r²SCAN", "program": "our DFT code", "energy_above_hull_meV_per_atom": 7, "magnetic_order": "none"}, "notes_on_the_results": {"notes": ["Within 1.5 eV of the Fermi level the density of states, per eV and atom and averaged over about 0.1 eV, is highest (0.92) at +0.95 eV. It stays above half of that from +0.68 to +1.18 eV. Within 1.5 eV of the Fermi level it is lowest (0.24) at +0.25 eV."]}, "run_times": {"this_property": ["Our DFT code, r²SCAN single point with density of states (8 atoms, 405 k-points, 2,890-point k-mesh for the density of states): 39 s on 16 vCPUs (AMD EPYC)."]}}